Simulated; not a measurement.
{"material": "amorphous SiO₂/largely crystalline HfO₂ with an oxide layer of 50% Gd and 50% Ge", "family": "dipole layers between amorphous silica and largely crystalline hafnia", "design": {"dopant": "Ge", "codopant": "Gd", "share": 50}, "added_cations_1e14_per_cm2": {"Gd": 3.63, "Ge": 3.63}, "method": "Learned potentials made this structure. NEP89 quenched the two films, and PET-MAD relaxed them, and then, with every mass set to 25 u, melted the middle of the stack at 5000 K, held it at 3200 K for 4.5 ps, cooled it to 1400 K in 9 ps and then to 100 K, and relaxed it. r²SCAN in VASP at 420 eV (PAW, Γ point, dipole correction) then relaxed it for up to 12 steps, towards 0.12 eV/Å. Atoms tagged 0 stayed where the potentials put them, and those tagged 2 moved as one body. A threshold shift is the vacuum step of a blank, which is the same stack with a layer of HfO₂, less this stack's. The learned potential is poor for open 4f shells, so it melted Y in place of Gd, and only the DFT relaxation tells the two apart. There Gd is trivalent, with its 4f electrons held in the core, so their levels are left out of the gap. Our DFT code has no PAW file of Eu, Gd or Yb with 4f in the core, so VASP calculated these cells. The undoped ones are our DFT code's.", "check_against_measurements": "This method missed its check: for six elements, differences between mean shifts were 0.32 V off, where 0.25 was allowed and predicting no change gives 0.44. That supports a large change's direction, and not its size. The other quantities are unchecked. Measured with Gd alone, in other stacks: about −0.35 V from a cap of unknown dose, though +0.11 V without the gate's silicon overlayer (Caraveo-Frescas et al., Applied Physics Letters, 2012). No measured shift was compared for Ge.", "limits": "There is no silicon channel, gate metal or fixed charge, and the layer was put at the interface by hand. The potentials have no explicit long-range electrostatics. PET-MAD's energies favour large dipoles more than r²SCAN's do, so it probably exaggerates differences between layers. The slab's free faces can set its gap. The melt's height is fixed by an assumed volume for each oxide, which the added thickness mostly repeats.", "note": "This is one small glass. Its step scatters from glass to glass by 0.6 to 1.2 V, depending on the layer, so only the mean of many is a prediction. A state's shares are of its weight inside VASP's PAW spheres, and another division would give other shares.", "zero_of_the_shifts": "The blank only adds HfO₂ to HfO₂, which should shift nothing, yet its vacuum step lies 0.26 ± 0.05 V from that of the stack with no layer, for an unknown cause. So the zero of these shifts is unsure by about that much, and those from the blank were mostly more negative than the measured ones.", "threshold_shift_of_all_cells_V": {"mean": -0.28, "standard_error": 0.069, "cells": 125, "mean_from_the_stack_with_no_layer": -0.024}, "r2SCAN": {"vacuum_step_hafnia_less_silica_eV": -2.074, "slab_gap_eV": 3.679, "highest_filled_state_shares": {"O": 0.96, "Si": 0.01, "Hf": 0.0, "Gd": 0.02, "Ge": 0.0}, "lowest_empty_state_shares": {"O": 0.14, "Si": 0.0, "Hf": 0.86, "Gd": 0.0, "Ge": 0.0}, "threshold_shift_V": 0.784, "largest_force_left_eV_per_angstrom": 0.093, "dopants": {"Gd": {"effective_coordination_number": 4.78, "oxygen_bond_angstrom": 2.259, "share_of_its_oxygens_on_Si": 0.56, "share_of_its_oxygens_on_Hf": 0.38}, "Ge": {"effective_coordination_number": 3.95, "oxygen_bond_angstrom": 1.75, "share_of_its_oxygens_on_Si": 0.19, "share_of_its_oxygens_on_Hf": 0.69}}, "Si_O_Si_bridges": 42, "oxygens_on_one_Si": 12, "O_O_bonds": 0}, "structure_from_the_learned_potentials": {"cell_angstrom": [10.5, 10.5, 29.0], "elements": "O O O Si O Si Si Si Si O O O Si O O Si O O Si O Si O O Si O Si O Si O Si O O O O O Si O O Si O Si O O O O O O Si O O O O O O O Si O Si Si Si Si O Si O O O O O Si O O O O Hf O Hf Hf O O O O O O O O O Hf Hf O O O Hf O Hf O O O O Hf O Hf O O O Hf O Hf Hf O O O O Hf Hf Hf O Hf Hf O Hf O O O Hf Hf Hf O O O Hf O Hf O O O O O O O O Hf O O O O O O O O O Gd Ge Ge O O O O O O O O Gd Ge Gd Gd Ge", "tags": "1010011110010111110000110000100011111101010100100001000111101011010101002212212212222111212111222221221121112122122111121111221212211121211112221111111111111111111111", "positions_angstrom": [[2.66, 5.156, 10.319], [8.64, 5.703, 7.601], [2.338, 9.809, 9.139], [5.654, 4.928, 6.791], [6.681, 10.021, 8.901], [5.968, 0.948, 9.151], [1.882, 5.143, 14.348], [3.508, 4.828, 11.649], [1.469, 4.737, 9.314], [6.353, 4.644, 8.238], [8.553, 8.902, 7.483], [0.784, 2.273, 12.611], [1.719, 0.686, 8.582], [5.558, 1.374, 12.417], [8.046, 10.2, 11.832], [8.338, 0.845, 10.629], [4.616, 1.08, 10.006], [9.156, 2.084, 11.276], [2.967, 1.622, 6.013], [2.766, 3.223, 5.702], [8.082, 9.222, 8.98], [2.188, 3.916, 8.071], [8.032, 8.101, 10.132], [1.408, 1.206, 11.606], [8.873, 7.211, 5.454], [7.969, 4.474, 8.448], [9.904, 9.843, 5.442], [2.728, 4.519, 6.656], [0.904, 6.443, 14.033], [0.227, 0.651, 5.983], [0.451, 7.987, 6.824], [4.494, 1.259, 5.52], [8.764, 5.023, 15.974], [9.074, 10.433, 9.521], [8.316, 4.354, 10.002], [2.69, 8.294, 9.556], [1.361, 1.484, 9.966], [6.256, 8.145, 12.071], [8.563, 2.838, 6.06], [0.524, 10.369, 12.029], [8.208, 5.837, 6.03], [7.087, 1.681, 10.056], [2.876, 1.287, 7.607], [4.213, 3.382, 11.415], [8.455, 3.114, 7.674], [5.592, 3.574, 5.926], [2.54, 4.729, 12.931], [9.53, 8.482, 6.27], [0.432, 0.506, 7.599], [6.58, 5.996, 5.983], [1.726, 0.815, 5.321], [1.641, 7.842, 10.711], [4.114, 5.325, 6.917], [0.811, 6.047, 8.61], [7.326, 1.817, 5.645], [7.826, 8.49, 11.728], [3.767, 8.31, 13.096], [3.588, 9.126, 14.553], [4.688, 7.695, 11.827], [1.43, 6.865, 7.358], [4.319, 1.76, 11.452], [1.761, 5.754, 6.207], [9.453, 3.743, 11.014], [0.326, 3.979, 10.176], [8.563, 4.352, 5.374], [4.557, 6.064, 11.882], [5.712, 1.647, 7.758], [4.152, 8.208, 10.366], [5.797, 2.002, 6.188], [9.268, 4.404, 12.448], [2.737, 7.598, 7.988], [9.898, 2.016, 5.679], [8.334, 3.097, 21.866], [9.808, 10.096, 23.25], [2.992, 1.014, 11.983], [9.81, 3.096, 23.25], [1.97, 8.346, 22.147], [4.555, 8.267, 19.488], [0.604, 4.844, 23.618], [3.084, 6.596, 21.863], [4.457, 5.196, 19.924], [5.804, 6.598, 21.669], [8.662, 1.348, 23.679], [3.411, 4.846, 23.677], [8.332, 6.6, 21.867], [9.618, 9.612, 14.698], [2.916, 1.654, 18.188], [0.486, 6.845, 19.53], [0.603, 8.347, 23.621], [8.949, 7.72, 12.611], [5.803, 10.097, 21.669], [5.331, 10.185, 19.492], [3.429, 3.714, 17.983], [0.867, 10.016, 19.356], [0.557, 3.096, 21.662], [5.852, 1.346, 23.626], [3.086, 3.097, 21.862], [8.663, 8.349, 23.679], [4.557, 3.095, 23.253], [2.744, 2.234, 16.169], [7.221, 1.348, 22.154], [3.41, 1.347, 23.676], [1.21, 8.58, 17.572], [7.345, 0.917, 14.499], [7.222, 4.847, 22.153], [7.077, 1.083, 20.035], [5.849, 6.66, 19.521], [8.332, 9.947, 19.213], [0.554, 10.095, 21.663], [9.785, 0.886, 19.652], [0.555, 6.597, 21.664], [8.664, 4.849, 23.678], [4.556, 4.002, 16.17], [7.219, 8.348, 22.156], [1.973, 4.845, 22.147], [3.605, 10.195, 18.252], [0.505, 9.92, 16.114], [3.242, 8.146, 17.841], [1.572, 4.694, 20.051], [4.554, 10.096, 23.253], [1.264, 0.566, 17.636], [8.485, 3.078, 18.888], [0.687, 3.126, 17.757], [8.187, 4.842, 17.781], [1.972, 1.347, 22.146], [9.808, 6.597, 23.25], [7.147, 6.602, 17.839], [5.852, 4.846, 23.623], [2.189, 6.392, 18.332], [4.555, 6.595, 23.253], [5.807, 3.096, 21.668], [6.357, 2.998, 19.491], [0.095, 1.419, 15.446], [9.842, 8.566, 19.626], [3.41, 8.346, 23.675], [7.061, 8.484, 20.049], [0.603, 1.347, 23.618], [4.713, 6.585, 17.612], [3.832, 8.274, 15.916], [9.268, 9.884, 17.394], [10.375, 2.832, 19.538], [3.082, 10.097, 21.863], [8.332, 10.098, 21.866], [5.851, 8.346, 23.628], [9.728, 5.516, 18.881], [4.69, 10.329, 14.647], [1.917, 8.407, 20.053], [4.725, 1.699, 19.247], [6.2, 3.764, 17.654], [5.837, 5.34, 15.435], [0.872, 8.325, 12.622], [2.999, 5.0, 19.05], [1.065, 2.749, 16.041], [1.972, 9.476, 14.598], [0.744, 4.071, 14.919], [1.8, 1.445, 19.942], [6.64, 10.046, 17.972], [5.133, 2.614, 14.969], [7.032, 4.92, 20.024], [6.78, 7.936, 15.405], [3.039, 5.137, 15.459], [9.253, 5.763, 14.037], [6.017, 6.764, 16.377], [7.657, 9.776, 15.904], [9.635, 1.069, 13.451], [5.662, 1.212, 14.132]]}, "structure_after_r2SCAN": {"cell_angstrom": [10.5, 10.5, 29.0], "elements": "O O O Si O Si Si Si Si O O O Si O O Si O O Si O Si O O Si O Si O Si O Si O O O O O Si O O Si O Si O O O O O O Si O O O O O O O Si O Si Si Si Si O Si O O O O O Si O O O O Hf O Hf Hf O O O O O O O O O Hf Hf O O O Hf O Hf O O O O Hf O Hf O O O Hf O Hf Hf O O O O Hf Hf Hf O Hf Hf O Hf O O O Hf Hf Hf O O O Hf O Hf O O O O O O O O Hf O O O O O O O O O Gd Ge Ge O O O O O O O O Gd Ge Gd Gd Ge", "tags": "1010011110010111110000110000100011111101010100100001000111101011010101002212212212222111212111222221221121112122122111121111221212211121211112221111111111111111111111", "positions_angstrom": [[2.748, 5.2, 10.235], [8.64, 5.703, 7.601], [2.322, 9.814, 9.149], [5.654, 4.928, 6.791], [6.681, 10.021, 8.901], [6.001, 0.96, 9.136], [2.065, 5.26, 14.263], [3.636, 4.912, 11.541], [1.508, 4.759, 9.304], [6.353, 4.644, 8.238], [8.553, 8.902, 7.483], [0.907, 2.461, 12.495], [1.719, 0.686, 8.582], [5.725, 1.478, 12.314], [8.111, 10.248, 11.79], [8.394, 0.882, 10.58], [4.661, 1.103, 9.999], [9.229, 2.119, 11.206], [2.967, 1.622, 6.013], [2.766, 3.223, 5.702], [8.082, 9.222, 8.98], [2.188, 3.916, 8.071], [8.095, 8.097, 10.114], [1.542, 1.342, 11.557], [8.873, 7.211, 5.454], [7.969, 4.474, 8.448], [9.904, 9.843, 5.442], [2.728, 4.519, 6.656], [1.044, 6.536, 14.017], [0.227, 0.651, 5.983], [0.451, 7.987, 6.824], [4.494, 1.259, 5.52], [9.007, 4.983, 15.833], [9.098, 10.436, 9.486], [8.353, 4.381, 9.995], [2.74, 8.308, 9.527], [1.45, 1.562, 9.926], [6.351, 8.217, 12.008], [8.563, 2.838, 6.06], [0.674, 10.515, 11.996], [8.208, 5.837, 6.03], [7.148, 1.712, 9.993], [2.876, 1.287, 7.607], [4.357, 3.472, 11.336], [8.455, 3.114, 7.674], [5.592, 3.574, 5.926], [2.682, 4.861, 12.83], [9.53, 8.482, 6.27], [0.432, 0.506, 7.599], [6.58, 5.996, 5.983], [1.726, 0.815, 5.321], [1.747, 7.84, 10.719], [4.114, 5.325, 6.917], [0.811, 6.047, 8.61], [7.326, 1.817, 5.645], [7.915, 8.556, 11.688], [3.92, 8.384, 12.966], [3.866, 9.203, 14.404], [4.809, 7.753, 11.703], [1.43, 6.865, 7.358], [4.438, 1.858, 11.41], [1.761, 5.754, 6.207], [9.504, 3.779, 10.992], [0.381, 4.023, 10.185], [8.563, 4.352, 5.374], [4.702, 6.129, 11.747], [5.712, 1.647, 7.758], [4.244, 8.266, 10.26], [5.797, 2.002, 6.188], [9.309, 4.413, 12.441], [2.737, 7.598, 7.988], [9.898, 2.016, 5.679], [8.746, 3.192, 21.606], [10.22, 10.191, 22.99], [3.109, 1.163, 11.997], [10.222, 3.191, 22.99], [2.383, 8.441, 21.887], [4.958, 8.344, 19.246], [1.016, 4.939, 23.358], [3.496, 6.691, 21.603], [4.84, 5.297, 19.701], [6.217, 6.693, 21.409], [9.075, 1.442, 23.419], [3.824, 4.941, 23.417], [8.744, 6.694, 21.607], [9.944, 9.678, 14.523], [3.293, 1.714, 17.963], [0.881, 6.954, 19.272], [1.015, 8.442, 23.361], [9.059, 7.823, 12.56], [6.216, 10.191, 21.409], [5.711, 10.264, 19.262], [3.798, 3.773, 17.792], [1.266, 10.099, 19.154], [0.969, 3.19, 21.402], [6.264, 1.441, 23.366], [3.498, 3.191, 21.602], [9.075, 8.443, 23.419], [4.97, 3.19, 22.993], [3.079, 2.314, 15.974], [7.633, 1.442, 21.894], [3.822, 1.442, 23.416], [1.57, 8.664, 17.402], [7.604, 1.03, 14.387], [7.634, 4.942, 21.893], [7.463, 1.16, 19.784], [6.229, 6.743, 19.284], [8.717, 10.022, 18.997], [0.967, 10.19, 21.404], [10.174, 0.954, 19.417], [0.967, 6.692, 21.404], [9.076, 4.944, 23.418], [4.838, 4.126, 15.975], [7.631, 8.443, 21.896], [2.385, 4.94, 21.887], [3.98, 10.265, 18.042], [0.81, 10.004, 15.959], [3.614, 8.224, 17.644], [1.96, 4.811, 19.829], [4.967, 10.191, 22.994], [1.64, 0.642, 17.44], [8.862, 3.152, 18.698], [1.072, 3.199, 17.61], [8.548, 4.913, 17.652], [2.384, 1.442, 21.886], [10.22, 6.692, 22.99], [7.516, 6.682, 17.618], [6.264, 4.941, 23.363], [2.576, 6.481, 18.092], [4.967, 6.69, 22.993], [6.219, 3.19, 21.408], [6.718, 3.072, 19.245], [0.389, 1.482, 15.342], [10.245, 8.668, 19.418], [3.822, 8.441, 23.415], [7.46, 8.558, 19.814], [1.015, 1.442, 23.358], [5.087, 6.642, 17.391], [4.184, 8.32, 15.729], [9.608, 9.936, 17.195], [10.739, 2.879, 19.342], [3.495, 10.192, 21.603], [8.744, 10.192, 21.606], [6.263, 8.441, 23.368], [10.117, 5.647, 18.649], [5.02, 10.36, 14.508], [2.333, 8.492, 19.813], [5.112, 1.767, 19.007], [6.535, 3.884, 17.458], [6.112, 5.401, 15.15], [0.967, 8.447, 12.611], [3.38, 5.091, 18.823], [1.388, 2.81, 15.89], [2.273, 9.592, 14.517], [1.001, 4.133, 14.83], [2.199, 1.524, 19.722], [7.001, 10.095, 17.762], [5.42, 2.698, 14.852], [7.424, 5.008, 19.777], [7.308, 7.827, 15.13], [3.29, 5.243, 15.319], [9.304, 5.905, 13.939], [6.398, 6.776, 16.142], [7.96, 9.788, 15.691], [9.795, 1.255, 13.386], [5.919, 1.297, 14.01]]}, "run_times": ["melt and quench of 2 cells with the learned potential PET-MAD, 64 runs (166 atoms): 2,104 to 4,694 s each on 4 vCPUs (AMD EPYC, Intel Xeon).", "r²SCAN relaxation in VASP, 128 runs (166 atoms): 551 to 18,823 s each on 16 vCPUs (AMD EPYC, Intel Xeon).", "HSE06 single point in VASP, 4 runs (166 atoms): 1,430 to 2,333 s each on 16 vCPUs (AMD EPYC, Intel Xeon)."]}